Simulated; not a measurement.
{"formula": "Ba4NpPu3O12", "space_group": "R-3", "property": "relaxed structure and formation energy", "method": {"name": "r²SCAN+U (U = 1 eV on Np and 1 eV on Pu)", "program": "dft", "known_error": "On 18 oxides and halides of Np and Pu in our tests, each left out of the fit of its elements' energies, it missed measured formation enthalpies by 0.04 eV per atom on average, but, partly against estimated enthalpies, it put some halides 0.05 to 0.27 too low."}, "notes": ["A learned potential took the relaxation's first steps, and DFT finished it. No distortion of lower symmetry was looked for, except any that an order of spins or orbitals brings, so the crystal may be unstable against one.", "The values with spin–orbit coupling rest on a further run, with no atom moved and the spins started along c. All the others leave it out.", "The hull is built from a list of measured and predicted phases of these elements, in the same method. Most of those were relaxed by a learned potential and then loosely by DFT, which in a few left the potential's cell as it was.", "The energies of the metals with a U, and of O₂, F₂ and Cl₂, each have a shift that is fitted to measured formation enthalpies.", "The density takes Pu's mass number as 244.", "A label such as Ba1 counts that element's sites, in the structure's order.", "The formation energy is relative to bcc Ba, Np's fitted energy, Pu's fitted energy and O₂'s fitted energy.", "Our list of phases has no other structure of this formula, so none was compared.", "The moments on neptunium and plutonium are the spins alone, without the orbital moment, which opposes the spin and is usually as large or larger. The real moments on neptunium and plutonium, and their order, may be quite different, or they may vanish.", "Neptunium and plutonium have no stable isotopes, so this crystal is radioactive.", "The formation energy isn't corrected for spin–orbit coupling.", "In our tests on NpO₂ and PuO₂, the gap in r²SCAN+U was 0.9 to 1.4 eV too narrow (against the measured gaps in McCleskey et al., J. Appl. Phys. 113, 013515, 2013).", "With spin–orbit coupling a gap in r²SCAN+U is usually too narrow, so it needn't be nearer the real one than the gap without.", "r²SCAN+U can choose the wrong magnetic order, or give one to a crystal that really has none."], "caution": "Some of these results are doubtful; see the notes after them.", "structure": {"cell": {"a": 12.466, "c": 7.619}, "sites": [["Ba", "3a", 0, 0, 0], ["Ba", "9e", 0.5, 0, 0], ["Np", "3b", 0, 0, 0.5], ["Pu", "9d", 0.5, 0, 0.5], ["O", "18f", 0.0185, 0.2588, 0.037], ["O", "18f", 0.0522, 0.1649, 0.6708]], "relaxed_in": "r²SCAN+U (U = 1 eV on Np and 1 eV on Pu)", "before_relaxation": {"source": "a calculated one from the Alexandria database", "space_group": "Im-3m", "cell": {"a": 8.836}, "sites": [["Ba", "8c", 0.25, 0.25, 0.25], ["Np", "2a", 0, 0, 0], ["Pu", "6b", 0, 0.5, 0.5], ["O", "12d", 0.25, 0, 0.5], ["O", "12e", 0.2454, 0, 0]]}}, "values": {"formation_energy_eV_per_atom": -3.379, "energy_above_hull_meV_per_atom": 17, "band_gap_eV": 1.35, "gap_is_direct": false, "least_direct_gap_eV": 1.54, "density_g_per_cm3": 8.31, "volume_Å3_per_atom": 17.09, "magnetic_order": "ferrimagnetic", "kind_of_order_is_decided_in_this_method": true, "net_moment_μB_per_formula_unit": 9.0, "band_gap_with_spin_orbit_eV": 1.21, "dimensions_of_bonding": 3, "is_polar": false, "nearest_neighbours_Å": {"Pu–O": 2.23, "Np–O": 2.24, "Ba–O": 2.74}, "neighbours": {"Ba1": "12 O (6 at 3.10 and 6 at 3.13 Å)", "Ba2": "12 O (4 at 2.74 to 2.77 and 8 at 3.14 to 3.49 Å) [distorted BaO₁₂ cuboctahedron]", "Np": "6 O at 2.24 Å [NpO₆ octahedron]", "Pu": "6 O at 2.23 Å [PuO₆ octahedron]", "O1": "2 Pu at 2.23 Å (162° apart) and 4 Ba (1 at 2.77 and 3 at 3.13 to 3.46 Å)", "O2": "1 Pu at 2.23 Å, 1 Np at 2.24 Å and 3 Ba (1 at 2.74, 1 at 3.10 and 1 at 3.17 Å)"}, "shortest_distances_of_other_pairs_Å": {"Ba–Np": 3.81, "Ba–Pu": 3.81}, "lowest_mixture_of_other_formulas": [{"formula": "BaPuO3", "space_group": "Pnma", "share_of_atoms": 0.75, "formation_energy_eV_per_atom": -3.381, "structure_is_from": "the Materials Project"}, {"formula": "BaNpO3", "space_group": "Pnma", "share_of_atoms": 0.25, "formation_energy_eV_per_atom": -3.444, "structure_is_by_analogy": true}], "energy_above_that_mixture_meV_per_atom": 17}, "notes_on_the_results": {"notes": ["The crystal's relaxation began in space group Im-3m with 20 atoms in the primitive cell, and didn't keep that symmetry.", "Through its 12 O, each Ba shares faces with 6 Ba, 2 Np and 6 Pu, and corners with 12 Ba. Through its 6 O, Np shares faces with 8 Ba, and corners with 6 Pu. Through its 6 O, Pu shares faces with 8 Ba, and corners with 2 Np and 4 Pu (Pu–O–Pu 162°).", "Occupations of the f shells' natural orbitals, out of 1 for each spin, with U = 1 eV on Np and 1 eV on Pu: Np, majority 0.99 × 3, 0.14 × 3, 0.00 and minority 0.11 × 3, 0.04 × 3, 0.00; Pu, majority 0.99 × 3, 0.98, 0.18, 0.17, 0.13 and minority 0.12 × 2, 0.11, 0.04 × 3, 0.00. These 5f orbitals are found without spin–orbit coupling, which would mix them, so the real states are combinations of them.", "The electrons with a U may settle in several states, and this is the lowest that a search found in this cell. The orbitals with a U have less symmetry than the starting structure, and the atoms were free to follow. An order of f orbitals can distort a crystal far more here than it really does.", "The band gap runs from the top of the valence bands at Γ in the minority spin to the bottom of the conduction bands at the zone-boundary point k = (0, 1, 0.5) in the other. The least direct gap within one spin lies at Γ. Here k is in the reciprocal axes of the conventional cell."]}, "run_times": {"relaxation_and_ground_state": ["The learned potential PET-OMat, first guess at the structure, which DFT may not use (20 atoms): 13 s on 4 vCPUs (Intel Xeon).", "r²SCAN+U single point, 10 runs (20 atoms, spin-polarised): from 40 s to 9.2 min (both of those: 3×3×3 k-mesh) on 4 vCPUs (Intel Xeon), summing to 20 min.", "r²SCAN+U single point, 8 runs (spin-polarised): from 27 s (20 atoms, 3×3×3 k-mesh, light settings) to 2.2 min (40 atoms, 16 k-points, light settings) on 16 vCPUs (Intel Xeon), summing to 9.8 min.", "r²SCAN+U search for the lowest filling of the orbitals, 3 runs (20 atoms, 2×2×2 k-mesh, spin-polarised, light settings): 44 s to 12 min each on 4 vCPUs (Intel Xeon), summing to 20 min.", "r²SCAN+U relaxation, 3 runs (20 atoms, spin-polarised): from 1.9 min (4×4×4 k-mesh, 4 steps) to 19 min (3×3×3 k-mesh, 19 steps) on 16 vCPUs (Intel Xeon), summing to 24 min.", "r²SCAN+U relaxation, with its SCF unconverged (20 atoms, 3×3×3 k-mesh, spin-polarised, 12 steps): 12 min on 16 vCPUs (Intel Xeon).", "r²SCAN+U single point with band energies, 3 runs (20 atoms, spin-polarised): from 31 s (3×3×3 k-mesh, bands at 11 k-points) to 82 s (5×5×5 k-mesh, bands at 57 k-points) on 16 vCPUs (Intel Xeon), summing to 3.2 min.", "r²SCAN+U+SOC single point with band energies, 2 runs (20 atoms, 3×3×3 k-mesh): 11 min (bands at 11 k-points) and 29 min (with a search for the band edges over many further k-points) on 16 vCPUs (Intel Xeon).", "Together these used 26 vCPU-hours."]}}